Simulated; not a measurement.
{"material": "amorphous Si₀.₉Zr₀.₁O₂ on 4H-SiC", "family": "amorphous insulators on GaN and silicon carbide", "design": {"channel": "4H-SiC", "host": "Si", "guest": "Zr", "share": 0.1, "nitrogen": 0}, "what": "one periodic stack of amorphous Si₀.₉Zr₀.₁O₂ and 4H-SiC(0001), with two interfaces", "formula": "Zr4C120H24O84Si152", "method": "Quenched from the melt with the learned potential PET-MAD, and partly relaxed in r²SCAN with the channel's inner planes held. The barriers use this stack's line-up, HSE06 edges for the channel, and dielectric-dependent PBE0 edges for the vibrating glass. The channel is two mirrored halves, whose backs are capped with hydrogen and face each other across a gap.", "check_against_measurements": {"summary": "Barriers for holes were compared with 18 photoemission values from three groups, mostly of simple oxides on GaN. A change of insulator within one group's values was 0.63 eV off, against 1.03 eV for predicting no change, but among the metal oxides alone it was hardly better than predicting no change. Barriers for electrons failed the same check (1.6 eV off, no better than no change), and oxynitrides, the interface's own dipole and the other properties are unchecked.", "properties": {"barrier for holes": {"bar": "missed, with an error in a change of 0.63 eV, where 0.5 was allowed and predicting no change gives 1.03", "least_change_taken_as_resolved": "0.65 eV"}}, "failed": {"barrier for electrons": "an error in a change of 1.63 eV, against a bar of 0.50 and 1.60 for predicting no change"}}, "known_limit": "Against 12 measured cases on GaN and SiC, ten of this method's conduction edges were within about 0.8 eV, as often high as low. MgO's was about 3 eV too low, and that of an oxide of Al and Ti 1.5 eV too high. So a change in the barrier for electrons between insulators was no better than predicting none.", "caveats": ["By our own rule, a cell is partly crystallised if its cations' strongest Bragg peak is over half a perfect crystal's. Glassy ones have 0.15 to 0.4 of it, and some lie between.", "The hybrid's gaps of these glasses can miss those of real films by about 2 eV either way. Silica's is 9.9 eV against a measured 8.9 (Afanas'ev and Stesmans, 2000), and MgO's barriers on GaN are 2.3 eV for holes and 0.1 for electrons, against a measured 1.2 and 2.8 (Supardan and colleagues, 2019)."], "against_photoemission": "This very pair wasn't compared. In the check's SiO₂ on 4H-SiC, the insulator's conduction edge over the channel's valence edge is 0.13 eV above one group's measured value, and the barrier for holes is 0.88 eV above one group's measured value. This design may miss by another amount.", "quench_ps": 13.8, "partly_crystallised": false, "strongest_bragg_peak_of_the_cations": 0.205, "barriers_ev": {"electrons": 1.925, "holes": 4.329}, "r2scan_gap_at_one_k_point_ev": 1.865, "largest_force_left_ev_angstrom": 0.142, "structure_from_learned_potential": {"lattice_angstrom": [[9.228, 5.328, 0.0], [-9.228, 5.328, 0.0], [0.0, 0.0, 47.272]], "sites_fractional": [["Si", 0.9979, 0.5005, 0.5786], ["Si", 0.1635, 0.8357, 0.5803], ["Si", 0.9974, 0.9982, 0.5799], ["Si", 0.1654, 0.3357, 0.5787], ["Si", 0.3359, 0.6724, 0.5808], ["Si", 0.3305, 0.1692, 0.5817], ["Si", 0.4993, 0.4987, 0.579], ["Si", 0.6616, 0.8329, 0.5808], ["Si", 0.5032, 0.0081, 0.5795], ["Si", 0.6645, 0.3342, 0.5828], ["Si", 0.834, 0.668, 0.5786], ["Si", 0.8326, 0.1687, 0.5779], ["C", 0.1674, 0.6697, 0.5676], ["C", 0.3319, 0.0025, 0.5678], ["C", 0.1643, 0.1671, 0.5672], ["C", 0.3331, 0.5034, 0.5669], ["C", 0.4995, 0.8374, 0.5665], ["C", 0.4966, 0.3316, 0.5668], ["C", 0.6656, 0.6682, 0.5668], ["C", 0.8304, 0.9982, 0.5672], ["C", 0.6676, 0.1702, 0.5659], ["C", 0.8318, 0.5007, 0.5665], ["C", 0.0, 0.8353, 0.5651], ["C", 0.0001, 0.3353, 0.5646], ["Si", 0.167, 0.6675, 0.5269], ["Si", 0.333, 0.0008, 0.5271], ["Si", 0.1665, 0.1666, 0.5268], ["Si", 0.3332, 0.5007, 0.5267], ["Si", 0.5001, 0.8341, 0.5267], ["Si", 0.4993, 0.3324, 0.527], ["Si", 0.6665, 0.667, 0.5267], ["Si", 0.8325, 0.9991, 0.5267], ["Si", 0.6667, 0.1677, 0.5265], ["Si", 0.8325, 0.4995, 0.5268], ["Si", 0.0002, 0.8337, 0.5261], ["Si", 0.9999, 0.3337, 0.5257], ["C", 0.1667, 0.5, 0.5133], ["C", 0.3333, 0.8333, 0.5133], ["C", 0.1667, 1.0, 0.5133], ["C", 0.3333, 0.3333, 0.5133], ["C", 0.5, 0.6667, 0.5133], ["C", 0.5, 0.1667, 0.5133], ["C", 0.6667, 0.5, 0.5133], ["C", 0.8333, 0.8333, 0.5133], ["C", 0.6667, 1.0, 0.5133], ["C", 0.8333, 0.3333, 0.5133], ["C", 0.0, 0.6667, 0.5133], ["C", 0.0, 0.1667, 0.5133], ["Si", 0.1667, 0.5, 0.4732], ["Si", 0.3333, 0.8333, 0.4732], ["Si", 0.1667, 1.0, 0.4732], ["Si", 0.3333, 0.3333, 0.4732], ["Si", 0.5, 0.6667, 0.4732], ["Si", 0.5, 0.1667, 0.4732], ["Si", 0.6667, 0.5, 0.4732], ["Si", 0.8333, 0.8333, 0.4732], ["Si", 0.6667, 1.0, 0.4732], ["Si", 0.8333, 0.3333, 0.4732], ["Si", 0.0, 0.6667, 0.4732], ["Si", 0.0, 0.1667, 0.4732], ["C", 0.1667, 0.6667, 0.4598], ["C", 0.3333, 0.0, 0.4598], ["C", 0.1667, 0.1667, 0.4598], ["C", 0.3333, 0.5, 0.4598], ["C", 0.5, 0.8333, 0.4598], ["C", 0.5, 0.3333, 0.4598], ["C", 0.6667, 0.6667, 0.4598], ["C", 0.8333, 0.0, 0.4598], ["C", 0.6667, 0.1667, 0.4598], ["C", 0.8333, 0.5, 0.4598], ["C", 0.0, 0.8333, 0.4598], ["C", 0.0, 0.3333, 0.4598], ["Si", 0.1667, 0.6667, 0.4199], ["Si", 0.3333, 0.0, 0.4199], ["Si", 0.1667, 0.1667, 0.4199], ["Si", 0.3333, 0.5, 0.4199], ["Si", 0.5, 0.8333, 0.4199], ["Si", 0.5, 0.3333, 0.4199], ["Si", 0.6667, 0.6667, 0.4199], ["Si", 0.8333, 0.0, 0.4199], ["Si", 0.6667, 0.1667, 0.4199], ["Si", 0.8333, 0.5, 0.4199], ["Si", 0.0, 0.8333, 0.4199], ["Si", 0.0, 0.3333, 0.4199], ["C", 1.0, 0.5, 0.4067], ["C", 0.1667, 0.8333, 0.4067], ["C", 0.0, 0.0, 0.4067], ["C", 0.1667, 0.3333, 0.4067], ["C", 0.3333, 0.6667, 0.4067], ["C", 0.3333, 0.1667, 0.4067], ["C", 0.5, 0.5, 0.4067], ["C", 0.6667, 0.8333, 0.4067], ["C", 0.5, 1.0, 0.4067], ["C", 0.6667, 0.3333, 0.4067], ["C", 0.8333, 0.6667, 0.4067], ["C", 0.8333, 0.1667, 0.4067], ["Si", 1.0, 0.5, 0.3667], ["Si", 0.1667, 0.8333, 0.3667], ["Si", 0.0, 0.0, 0.3667], ["Si", 0.1667, 0.3333, 0.3667], ["Si", 0.3333, 0.6667, 0.3667], ["Si", 0.3333, 0.1667, 0.3667], ["Si", 0.5, 0.5, 0.3667], ["Si", 0.6667, 0.8333, 0.3667], ["Si", 0.5, 1.0, 0.3667], ["Si", 0.6667, 0.3333, 0.3667], ["Si", 0.8333, 0.6667, 0.3667], ["Si", 0.8333, 0.1667, 0.3667], ["C", 0.1667, 0.6667, 0.3533], ["C", 0.3333, 0.0, 0.3533], ["C", 0.1667, 0.1667, 0.3533], ["C", 0.3333, 0.5, 0.3533], ["C", 0.5, 0.8333, 0.3533], ["C", 0.5, 0.3333, 0.3533], ["C", 0.6667, 0.6667, 0.3533], ["C", 0.8333, 0.0, 0.3533], ["C", 0.6667, 0.1667, 0.3533], ["C", 0.8333, 0.5, 0.3533], ["C", 0.0, 0.8333, 0.3533], ["C", 0.0, 0.3333, 0.3533], ["H", 0.1667, 0.6667, 0.3307], ["H", 0.3333, 0.0, 0.3307], ["H", 0.1667, 0.1667, 0.3307], ["H", 0.3333, 0.5, 0.3307], ["H", 0.5, 0.8333, 0.3307], ["H", 0.5, 0.3333, 0.3307], ["H", 0.6667, 0.6667, 0.3307], ["H", 0.8333, 0.0, 0.3307], ["H", 0.6667, 0.1667, 0.3307], ["H", 0.8333, 0.5, 0.3307], ["H", 0.0, 0.8333, 0.3307], ["H", 0.0, 0.3333, 0.3307], ["Si", 0.9892, 0.4948, 0.0003], ["Si", 0.1635, 0.8232, 0.9984], ["Si", 0.0021, 0.0014, 0.0012], ["Si", 0.1671, 0.34, 0.9996], ["Si", 0.3344, 0.6682, 0.0013], ["Si", 0.338, 0.1719, 0.9986], ["Si", 0.5004, 0.5, 0.002], ["Si", 0.6719, 0.8372, 0.0006], ["Si", 0.5028, 0.0007, 0.9964], ["Si", 0.6659, 0.3348, 0.0034], ["Si", 0.8308, 0.6657, 0.0009], ["Si", 0.8361, 0.1654, 0.0006], ["C", 0.1631, 0.6612, 0.0136], ["C", 0.3327, 0.9984, 0.0099], ["C", 0.1704, 0.1712, 0.0119], ["C", 0.3343, 0.502, 0.0137], ["C", 0.5027, 0.837, 0.0125], ["C", 0.4983, 0.3323, 0.0153], ["C", 0.6663, 0.6686, 0.0137], ["C", 0.8362, 0.0011, 0.0151], ["C", 0.6668, 0.1652, 0.0123], ["C", 0.8306, 0.5011, 0.0154], ["C", 0.0021, 0.8326, 0.0124], ["C", 0.999, 0.3335, 0.0134], ["Si", 0.1656, 0.6656, 0.0533], ["Si", 0.3334, 0.9996, 0.052], ["Si", 0.1678, 0.1679, 0.0528], ["Si", 0.3332, 0.5002, 0.0536], ["Si", 0.5008, 0.8348, 0.0529], ["Si", 0.4992, 0.3329, 0.0542], ["Si", 0.6667, 0.6672, 0.0536], ["Si", 0.8337, 0.0002, 0.054], ["Si", 0.6662, 0.1653, 0.053], ["Si", 0.8331, 0.5005, 0.0543], ["Si", 0.0007, 0.833, 0.053], ["Si", 0.9999, 0.3334, 0.0533], ["C", 0.1667, 0.5, 0.0665], ["C", 0.3333, 0.8333, 0.0665], ["C", 0.1667, 1.0, 0.0665], ["C", 0.3333, 0.3333, 0.0665], ["C", 0.5, 0.6667, 0.0665], ["C", 0.5, 0.1667, 0.0665], ["C", 0.6667, 0.5, 0.0665], ["C", 0.8333, 0.8333, 0.0665], ["C", 0.6667, 1.0, 0.0665], ["C", 0.8333, 0.3333, 0.0665], ["C", 0.0, 0.6667, 0.0665], ["C", 0.0, 0.1667, 0.0665], ["Si", 0.1667, 0.5, 0.1065], ["Si", 0.3333, 0.8333, 0.1065], ["Si", 0.1667, 1.0, 0.1065], ["Si", 0.3333, 0.3333, 0.1065], ["Si", 0.5, 0.6667, 0.1065], ["Si", 0.5, 0.1667, 0.1065], ["Si", 0.6667, 0.5, 0.1065], ["Si", 0.8333, 0.8333, 0.1065], ["Si", 0.6667, 1.0, 0.1065], ["Si", 0.8333, 0.3333, 0.1065], ["Si", 0.0, 0.6667, 0.1065], ["Si", 0.0, 0.1667, 0.1065], ["C", 0.1667, 0.6667, 0.1199], ["C", 0.3333, 0.0, 0.1199], ["C", 0.1667, 0.1667, 0.1199], ["C", 0.3333, 0.5, 0.1199], ["C", 0.5, 0.8333, 0.1199], ["C", 0.5, 0.3333, 0.1199], ["C", 0.6667, 0.6667, 0.1199], ["C", 0.8333, 0.0, 0.1199], ["C", 0.6667, 0.1667, 0.1199], ["C", 0.8333, 0.5, 0.1199], ["C", 0.0, 0.8333, 0.1199], ["C", 0.0, 0.3333, 0.1199], ["Si", 0.1667, 0.6667, 0.1598], ["Si", 0.3333, 0.0, 0.1598], ["Si", 0.1667, 0.1667, 0.1598], ["Si", 0.3333, 0.5, 0.1598], ["Si", 0.5, 0.8333, 0.1598], ["Si", 0.5, 0.3333, 0.1598], ["Si", 0.6667, 0.6667, 0.1598], ["Si", 0.8333, 0.0, 0.1598], ["Si", 0.6667, 0.1667, 0.1598], ["Si", 0.8333, 0.5, 0.1598], ["Si", 0.0, 0.8333, 0.1598], ["Si", 0.0, 0.3333, 0.1598], ["C", 1.0, 0.5, 0.173], ["C", 0.1667, 0.8333, 0.173], ["C", 0.0, 0.0, 0.173], ["C", 0.1667, 0.3333, 0.173], ["C", 0.3333, 0.6667, 0.173], ["C", 0.3333, 0.1667, 0.173], ["C", 0.5, 0.5, 0.173], ["C", 0.6667, 0.8333, 0.173], ["C", 0.5, 1.0, 0.173], ["C", 0.6667, 0.3333, 0.173], ["C", 0.8333, 0.6667, 0.173], ["C", 0.8333, 0.1667, 0.173], ["Si", 1.0, 0.5, 0.2131], ["Si", 0.1667, 0.8333, 0.2131], ["Si", 0.0, 0.0, 0.2131], ["Si", 0.1667, 0.3333, 0.2131], ["Si", 0.3333, 0.6667, 0.2131], ["Si", 0.3333, 0.1667, 0.2131], ["Si", 0.5, 0.5, 0.2131], ["Si", 0.6667, 0.8333, 0.2131], ["Si", 0.5, 1.0, 0.2131], ["Si", 0.6667, 0.3333, 0.2131], ["Si", 0.8333, 0.6667, 0.2131], ["Si", 0.8333, 0.1667, 0.2131], ["C", 0.1667, 0.6667, 0.2264], ["C", 0.3333, 0.0, 0.2264], ["C", 0.1667, 0.1667, 0.2264], ["C", 0.3333, 0.5, 0.2264], ["C", 0.5, 0.8333, 0.2264], ["C", 0.5, 0.3333, 0.2264], ["C", 0.6667, 0.6667, 0.2264], ["C", 0.8333, 0.0, 0.2264], ["C", 0.6667, 0.1667, 0.2264], ["C", 0.8333, 0.5, 0.2264], ["C", 0.0, 0.8333, 0.2264], ["C", 0.0, 0.3333, 0.2264], ["H", 0.1667, 0.6667, 0.249], ["H", 0.3333, 0.0, 0.249], ["H", 0.1667, 0.1667, 0.249], ["H", 0.3333, 0.5, 0.249], ["H", 0.5, 0.8333, 0.249], ["H", 0.5, 0.3333, 0.249], ["H", 0.6667, 0.6667, 0.249], ["H", 0.8333, 0.0, 0.249], ["H", 0.6667, 0.1667, 0.249], ["H", 0.8333, 0.5, 0.249], ["H", 0.0, 0.8333, 0.249], ["H", 0.0, 0.3333, 0.249], ["O", 0.915, 0.0416, 0.8218], ["Si", 0.3253, 0.1755, 0.6505], ["O", 0.309, 0.1651, 0.6163], ["Si", 0.142, 0.3888, 0.8387], ["O", 0.0732, 0.0606, 0.7783], ["O", 0.1728, 0.1042, 0.6692], ["O", 0.5352, 0.4091, 0.8228], ["O", 0.5706, 0.898, 0.7768], ["O", 0.028, 0.6781, 0.7179], ["O", 0.3414, 0.4682, 0.9186], ["O", 0.0017, 0.4802, 0.6131], ["O", 0.1856, 0.5499, 0.8291], ["O", 0.9354, 0.3419, 0.7942], ["O", 0.3153, 0.2252, 0.8956], ["Si", 0.8405, 0.0966, 0.7214], ["O", 0.3851, 0.816, 0.818], ["O", 0.1685, 0.2881, 0.8144], ["Si", 0.2256, 0.4326, 0.7232], ["O", 0.3548, 0.6908, 0.6155], ["Si", 0.0769, 0.1057, 0.811], ["O", 0.8611, 0.0038, 0.9206], ["O", 0.9317, 0.0331, 0.7048], ["O", 0.949, 0.4799, 0.9669], ["O", 0.7273, 0.7688, 0.8914], ["O", 0.7267, 0.5612, 0.862], ["Si", 0.7615, 0.0028, 0.8353], ["Si", 0.2547, 0.3362, 0.8953], ["O", 0.1586, 0.6768, 0.7834], ["O", 0.4384, 0.6194, 0.7966], ["Zr", 0.2028, 0.7818, 0.7478], ["O", 0.6404, 0.8254, 0.6156], ["O", 0.5099, 0.002, 0.9612], ["Si", 0.4971, 0.7628, 0.6365], ["O", 0.5005, 0.4846, 0.9677], ["O", 0.1578, 0.4007, 0.7558], ["O", 0.4079, 0.0874, 0.6595], ["Zr", 0.8191, 0.5175, 0.9397], ["O", 0.7721, 0.0136, 0.8692], ["O", 0.2455, 0.3917, 0.8639], ["Si", 0.8346, 0.2858, 0.6741], ["O", 0.596, 0.9268, 0.9124], ["O", 0.3982, 0.5044, 0.7239], ["O", 0.5061, 0.8915, 0.6571], ["O", 0.0984, 0.2874, 0.9116], ["O", 0.7715, 0.3869, 0.8317], ["O", 0.5837, 0.5164, 0.7624], ["Zr", 0.4328, 0.4298, 0.7912], ["Si", 0.9989, 0.514, 0.7144], ["Si", 0.1364, 0.9081, 0.8509], ["O", 0.6809, 0.1768, 0.6615], ["O", 0.854, 0.6883, 0.6128], ["Si", 0.405, 0.1463, 0.8849], ["O", 0.9324, 0.4285, 0.7436], ["O", 0.9054, 0.1648, 0.7524], ["O", 0.4944, 0.4981, 0.613], ["O", 0.1674, 0.3627, 0.9656], ["O", 0.1398, 0.8362, 0.6151], ["O", 0.1432, 0.5525, 0.9296], ["Si", 0.5085, 0.7889, 0.8038], ["O", 0.2477, 0.9631, 0.7644], ["Si", 0.9981, 0.3327, 0.6234], ["O", 0.3353, 0.678, 0.9668], ["Si", 0.5544, 0.8638, 0.7433], ["Si", 0.9915, 0.8302, 0.6271], ["O", 0.9774, 0.8344, 0.8661], ["Zr", 0.8306, 0.6304, 0.6824], ["O", 0.1563, 0.784, 0.964], ["O", 0.8602, 0.2336, 0.7039], ["O", 0.8422, 0.1466, 0.9661], ["O", 0.1462, 0.3363, 0.6136], ["O", 0.6523, 0.3435, 0.9688], ["O", 0.157, 0.5287, 0.7096], ["Si", 0.6426, 0.4051, 0.8463], ["Si", 0.8475, 0.0045, 0.9539], ["O", 0.7007, 0.8615, 0.9664], ["Si", 0.4839, 0.9697, 0.9266], ["Si", 0.9828, 0.3326, 0.7625], ["Si", 0.2133, 0.7029, 0.8163], ["O", 0.9716, 0.3137, 0.8468], ["O", 0.3267, 0.8275, 0.922], ["Si", 0.8306, 0.7033, 0.8811], ["O", 0.8224, 0.6561, 0.9666], ["O", 0.6931, 0.5994, 0.7123], ["Si", 0.5156, 0.5017, 0.6464], ["O", 0.9789, 0.3242, 0.657], ["O", 0.1534, 0.0373, 0.83], ["O", 0.1593, 0.289, 0.7045], ["O", 0.407, 0.3449, 0.6602], ["O", 0.3888, 0.8121, 0.7345], ["O", 0.4895, 0.6346, 0.6569], ["O", 0.668, 0.9982, 0.7243], ["Si", 0.1838, 0.424, 0.9338], ["O", 0.6084, 0.7509, 0.7383], ["O", 0.5128, 0.0236, 0.6136], ["Si", 0.8465, 0.2936, 0.824], ["Si", 0.1096, 0.1208, 0.6992], ["O", 0.541, 0.2632, 0.8659], ["Si", 0.57, 0.5875, 0.7336], ["Si", 0.2336, 0.7094, 0.9454], ["O", 0.6579, 0.3301, 0.6158], ["Si", 0.2121, 0.0921, 0.7586], ["O", 0.8791, 0.456, 0.687], ["O", 0.3376, 0.2476, 0.7681], ["O", 0.9926, 0.9747, 0.6146], ["O", 0.6767, 0.5433, 0.6564], ["O", 0.6401, 0.8418, 0.8263], ["O", 0.7236, 0.1241, 0.8241], ["Si", 0.7324, 0.9214, 0.8978], ["O", 0.1736, 0.0694, 0.7251], ["O", 0.2814, 0.994, 0.8706], ["O", 0.6057, 0.4117, 0.9241], ["O", 0.8893, 0.646, 0.9069], ["Si", 0.5145, 0.3536, 0.9527], ["O", 0.9681, 0.8052, 0.6608], ["O", 0.3698, 0.2043, 0.9638], ["O", 0.4779, 0.1021, 0.9109], ["Si", 0.5286, 0.0508, 0.6472], ["O", 0.9894, 0.0047, 0.9668], ["O", 0.136, 0.7742, 0.8344], ["O", 0.8562, 0.1857, 0.6122]]}, "structure_after_r2scan": {"lattice_angstrom": [[9.228, 5.328, 0.0], [-9.228, 5.328, 0.0], [0.0, 0.0, 47.272]], "sites_fractional": [["Si", 0.9977, 0.4998, 0.5786], ["Si", 0.1636, 0.8348, 0.5799], ["Si", 0.9972, 0.9977, 0.5796], ["Si", 0.1654, 0.3349, 0.5786], ["Si", 0.3359, 0.6717, 0.5805], ["Si", 0.3307, 0.1687, 0.5812], ["Si", 0.4992, 0.4983, 0.5786], ["Si", 0.6616, 0.8324, 0.5803], ["Si", 0.5031, 0.007, 0.5791], ["Si", 0.664, 0.3335, 0.5824], ["Si", 0.8337, 0.6673, 0.5783], ["Si", 0.8323, 0.1679, 0.5778], ["C", 0.1672, 0.6687, 0.5676], ["C", 0.332, 0.0019, 0.5676], ["C", 0.1642, 0.1666, 0.5671], ["C", 0.333, 0.5027, 0.5668], ["C", 0.4993, 0.8368, 0.5663], ["C", 0.4967, 0.3315, 0.5666], ["C", 0.6656, 0.6676, 0.5667], ["C", 0.8305, 0.998, 0.5672], ["C", 0.6675, 0.1696, 0.5659], ["C", 0.8318, 0.5002, 0.5666], ["C", 0.9998, 0.8347, 0.565], ["C", 0.9999, 0.3346, 0.5647], ["Si", 0.1669, 0.6672, 0.5269], ["Si", 0.333, 0.0006, 0.527], ["Si", 0.1664, 0.1665, 0.5268], ["Si", 0.3331, 0.5005, 0.5266], ["Si", 0.5, 0.834, 0.5266], ["Si", 0.4993, 0.3323, 0.5269], ["Si", 0.6666, 0.6669, 0.5266], ["Si", 0.8324, 0.9989, 0.5267], ["Si", 0.6668, 0.1676, 0.5265], ["Si", 0.8325, 0.4993, 0.5268], ["Si", 0.0002, 0.8336, 0.526], ["Si", 0.9998, 0.3336, 0.5257], ["C", 0.1667, 0.5, 0.5133], ["C", 0.3333, 0.8333, 0.5133], ["C", 0.1667, 1.0, 0.5133], ["C", 0.3333, 0.3333, 0.5133], ["C", 0.5, 0.6667, 0.5133], ["C", 0.5, 0.1667, 0.5133], ["C", 0.6667, 0.5, 0.5133], ["C", 0.8333, 0.8333, 0.5133], ["C", 0.6667, 1.0, 0.5133], ["C", 0.8333, 0.3333, 0.5133], ["C", 0.0, 0.6667, 0.5133], ["C", 0.0, 0.1667, 0.5133], ["Si", 0.1667, 0.5, 0.4732], ["Si", 0.3333, 0.8333, 0.4732], ["Si", 0.1667, 1.0, 0.4732], ["Si", 0.3333, 0.3333, 0.4732], ["Si", 0.5, 0.6667, 0.4732], ["Si", 0.5, 0.1667, 0.4732], ["Si", 0.6667, 0.5, 0.4732], ["Si", 0.8333, 0.8333, 0.4732], ["Si", 0.6667, 1.0, 0.4732], ["Si", 0.8333, 0.3333, 0.4732], ["Si", 0.0, 0.6667, 0.4732], ["Si", 0.0, 0.1667, 0.4732], ["C", 0.1667, 0.6667, 0.4598], ["C", 0.3333, 0.0, 0.4598], ["C", 0.1667, 0.1667, 0.4598], ["C", 0.3333, 0.5, 0.4598], ["C", 0.5, 0.8333, 0.4598], ["C", 0.5, 0.3333, 0.4598], ["C", 0.6667, 0.6667, 0.4598], ["C", 0.8333, 0.0, 0.4598], ["C", 0.6667, 0.1667, 0.4598], ["C", 0.8333, 0.5, 0.4598], ["C", 0.0, 0.8333, 0.4598], ["C", 0.0, 0.3333, 0.4598], ["Si", 0.1667, 0.6667, 0.4199], ["Si", 0.3333, 0.0, 0.4199], ["Si", 0.1667, 0.1667, 0.4199], ["Si", 0.3333, 0.5, 0.4199], ["Si", 0.5, 0.8333, 0.4199], ["Si", 0.5, 0.3333, 0.4199], ["Si", 0.6667, 0.6667, 0.4199], ["Si", 0.8333, 0.0, 0.4199], ["Si", 0.6667, 0.1667, 0.4199], ["Si", 0.8333, 0.5, 0.4199], ["Si", 0.0, 0.8333, 0.4199], ["Si", 0.0, 0.3333, 0.4199], ["C", 1.0, 0.5, 0.4067], ["C", 0.1667, 0.8333, 0.4067], ["C", 0.0, 0.0, 0.4067], ["C", 0.1667, 0.3333, 0.4067], ["C", 0.3333, 0.6667, 0.4067], ["C", 0.3333, 0.1667, 0.4067], ["C", 0.5, 0.5, 0.4067], ["C", 0.6667, 0.8333, 0.4067], ["C", 0.5, 1.0, 0.4067], ["C", 0.6667, 0.3333, 0.4067], ["C", 0.8333, 0.6667, 0.4067], ["C", 0.8333, 0.1667, 0.4067], ["Si", 1.0, 0.5, 0.3667], ["Si", 0.1667, 0.8333, 0.3667], ["Si", 0.0, 0.0, 0.3667], ["Si", 0.1667, 0.3333, 0.3667], ["Si", 0.3333, 0.6667, 0.3667], ["Si", 0.3333, 0.1667, 0.3667], ["Si", 0.5, 0.5, 0.3667], ["Si", 0.6667, 0.8333, 0.3667], ["Si", 0.5, 1.0, 0.3667], ["Si", 0.6667, 0.3333, 0.3667], ["Si", 0.8333, 0.6667, 0.3667], ["Si", 0.8333, 0.1667, 0.3667], ["C", 0.1667, 0.6667, 0.3533], ["C", 0.3333, 0.0, 0.3533], ["C", 0.1667, 0.1667, 0.3533], ["C", 0.3333, 0.5, 0.3533], ["C", 0.5, 0.8333, 0.3533], ["C", 0.5, 0.3333, 0.3533], ["C", 0.6667, 0.6667, 0.3533], ["C", 0.8333, 0.0, 0.3533], ["C", 0.6667, 0.1667, 0.3533], ["C", 0.8333, 0.5, 0.3533], ["C", 0.0, 0.8333, 0.3533], ["C", 0.0, 0.3333, 0.3533], ["H", 0.1667, 0.6667, 0.3307], ["H", 0.3333, 0.0, 0.3307], ["H", 0.1667, 0.1667, 0.3307], ["H", 0.3333, 0.5, 0.3307], ["H", 0.5, 0.8333, 0.3307], ["H", 0.5, 0.3333, 0.3307], ["H", 0.6667, 0.6667, 0.3307], ["H", 0.8333, 0.0, 0.3307], ["H", 0.6667, 0.1667, 0.3307], ["H", 0.8333, 0.5, 0.3307], ["H", 0.0, 0.8333, 0.3307], ["H", 0.0, 0.3333, 0.3307], ["Si", 0.9902, 0.4935, 0.0003], ["Si", 0.1638, 0.8221, 0.9983], ["Si", 0.0025, 0.0002, 0.001], ["Si", 0.1672, 0.3382, 0.9996], ["Si", 0.3344, 0.6665, 0.0013], ["Si", 0.3382, 0.1705, 0.9985], ["Si", 0.5006, 0.4989, 0.0018], ["Si", 0.6715, 0.8353, 0.0005], ["Si", 0.5026, 0.9987, 0.9965], ["Si", 0.6664, 0.3335, 0.0033], ["Si", 0.831, 0.6649, 0.0007], ["Si", 0.8361, 0.164, 0.0004], ["C", 0.1637, 0.6604, 0.0135], ["C", 0.3329, 0.9972, 0.0098], ["C", 0.1705, 0.1699, 0.0118], ["C", 0.3344, 0.5006, 0.0136], ["C", 0.5026, 0.8352, 0.0124], ["C", 0.4989, 0.3314, 0.0151], ["C", 0.6663, 0.6672, 0.0136], ["C", 0.8361, 0.9997, 0.0149], ["C", 0.667, 0.1639, 0.0121], ["C", 0.8312, 0.5003, 0.0151], ["C", 0.0024, 0.8318, 0.0123], ["C", 0.9991, 0.3319, 0.0133], ["Si", 0.1655, 0.6652, 0.0532], ["Si", 0.3333, 0.9994, 0.052], ["Si", 0.1678, 0.1676, 0.0527], ["Si", 0.3332, 0.5, 0.0535], ["Si", 0.5008, 0.8344, 0.0528], ["Si", 0.4992, 0.3327, 0.0541], ["Si", 0.6667, 0.6669, 0.0535], ["Si", 0.8337, 0.0, 0.0539], ["Si", 0.6663, 0.1651, 0.0529], ["Si", 0.8332, 0.5004, 0.0541], ["Si", 0.0007, 0.8327, 0.0529], ["Si", 0.9998, 0.333, 0.0532], ["C", 0.1667, 0.5, 0.0665], ["C", 0.3333, 0.8333, 0.0665], ["C", 0.1667, 1.0, 0.0665], ["C", 0.3333, 0.3333, 0.0665], ["C", 0.5, 0.6667, 0.0665], ["C", 0.5, 0.1667, 0.0665], ["C", 0.6667, 0.5, 0.0665], ["C", 0.8333, 0.8333, 0.0665], ["C", 0.6667, 1.0, 0.0665], ["C", 0.8333, 0.3333, 0.0665], ["C", 0.0, 0.6667, 0.0665], ["C", 0.0, 0.1667, 0.0665], ["Si", 0.1667, 0.5, 0.1065], ["Si", 0.3333, 0.8333, 0.1065], ["Si", 0.1667, 1.0, 0.1065], ["Si", 0.3333, 0.3333, 0.1065], ["Si", 0.5, 0.6667, 0.1065], ["Si", 0.5, 0.1667, 0.1065], ["Si", 0.6667, 0.5, 0.1065], ["Si", 0.8333, 0.8333, 0.1065], ["Si", 0.6667, 1.0, 0.1065], ["Si", 0.8333, 0.3333, 0.1065], ["Si", 0.0, 0.6667, 0.1065], ["Si", 0.0, 0.1667, 0.1065], ["C", 0.1667, 0.6667, 0.1199], ["C", 0.3333, 0.0, 0.1199], ["C", 0.1667, 0.1667, 0.1199], ["C", 0.3333, 0.5, 0.1199], ["C", 0.5, 0.8333, 0.1199], ["C", 0.5, 0.3333, 0.1199], ["C", 0.6667, 0.6667, 0.1199], ["C", 0.8333, 0.0, 0.1199], ["C", 0.6667, 0.1667, 0.1199], ["C", 0.8333, 0.5, 0.1199], ["C", 0.0, 0.8333, 0.1199], ["C", 0.0, 0.3333, 0.1199], ["Si", 0.1667, 0.6667, 0.1598], ["Si", 0.3333, 0.0, 0.1598], ["Si", 0.1667, 0.1667, 0.1598], ["Si", 0.3333, 0.5, 0.1598], ["Si", 0.5, 0.8333, 0.1598], ["Si", 0.5, 0.3333, 0.1598], ["Si", 0.6667, 0.6667, 0.1598], ["Si", 0.8333, 0.0, 0.1598], ["Si", 0.6667, 0.1667, 0.1598], ["Si", 0.8333, 0.5, 0.1598], ["Si", 0.0, 0.8333, 0.1598], ["Si", 0.0, 0.3333, 0.1598], ["C", 1.0, 0.5, 0.173], ["C", 0.1667, 0.8333, 0.173], ["C", 0.0, 0.0, 0.173], ["C", 0.1667, 0.3333, 0.173], ["C", 0.3333, 0.6667, 0.173], ["C", 0.3333, 0.1667, 0.173], ["C", 0.5, 0.5, 0.173], ["C", 0.6667, 0.8333, 0.173], ["C", 0.5, 1.0, 0.173], ["C", 0.6667, 0.3333, 0.173], ["C", 0.8333, 0.6667, 0.173], ["C", 0.8333, 0.1667, 0.173], ["Si", 1.0, 0.5, 0.2131], ["Si", 0.1667, 0.8333, 0.2131], ["Si", 0.0, 0.0, 0.2131], ["Si", 0.1667, 0.3333, 0.2131], ["Si", 0.3333, 0.6667, 0.2131], ["Si", 0.3333, 0.1667, 0.2131], ["Si", 0.5, 0.5, 0.2131], ["Si", 0.6667, 0.8333, 0.2131], ["Si", 0.5, 1.0, 0.2131], ["Si", 0.6667, 0.3333, 0.2131], ["Si", 0.8333, 0.6667, 0.2131], ["Si", 0.8333, 0.1667, 0.2131], ["C", 0.1667, 0.6667, 0.2264], ["C", 0.3333, 0.0, 0.2264], ["C", 0.1667, 0.1667, 0.2264], ["C", 0.3333, 0.5, 0.2264], ["C", 0.5, 0.8333, 0.2264], ["C", 0.5, 0.3333, 0.2264], ["C", 0.6667, 0.6667, 0.2264], ["C", 0.8333, 0.0, 0.2264], ["C", 0.6667, 0.1667, 0.2264], ["C", 0.8333, 0.5, 0.2264], ["C", 0.0, 0.8333, 0.2264], ["C", 0.0, 0.3333, 0.2264], ["H", 0.1667, 0.6667, 0.249], ["H", 0.3333, 0.0, 0.249], ["H", 0.1667, 0.1667, 0.249], ["H", 0.3333, 0.5, 0.249], ["H", 0.5, 0.8333, 0.249], ["H", 0.5, 0.3333, 0.249], ["H", 0.6667, 0.6667, 0.249], ["H", 0.8333, 0.0, 0.249], ["H", 0.6667, 0.1667, 0.249], ["H", 0.8333, 0.5, 0.249], ["H", 0.0, 0.8333, 0.249], ["H", 0.0, 0.3333, 0.249], ["O", 0.9221, 0.0295, 0.8227], ["Si", 0.3285, 0.1758, 0.6498], ["O", 0.3102, 0.1647, 0.6159], ["Si", 0.1449, 0.3739, 0.8386], ["O", 0.0759, 0.0481, 0.7779], ["O", 0.1762, 0.1043, 0.6686], ["O", 0.5445, 0.3999, 0.8216], ["O", 0.5633, 0.8913, 0.7773], ["O", 0.0334, 0.675, 0.7187], ["O", 0.3418, 0.4627, 0.9184], ["O", 0.0008, 0.4785, 0.6132], ["O", 0.1885, 0.534, 0.8285], ["O", 0.9363, 0.3345, 0.7941], ["O", 0.3146, 0.2157, 0.8968], ["Si", 0.8427, 0.0908, 0.7211], ["O", 0.3915, 0.7998, 0.8204], ["O", 0.1714, 0.2735, 0.8144], ["Si", 0.2291, 0.4298, 0.7235], ["O", 0.3553, 0.6898, 0.6153], ["Si", 0.0815, 0.0915, 0.8107], ["O", 0.86, 0.9993, 0.9204], ["O", 0.9353, 0.031, 0.7038], ["O", 0.9522, 0.4783, 0.9666], ["O", 0.7295, 0.7607, 0.8915], ["O", 0.7286, 0.5528, 0.8617], ["Si", 0.7664, 0.9906, 0.835], ["Si", 0.2549, 0.3274, 0.8959], ["O", 0.1699, 0.6746, 0.7843], ["O", 0.4443, 0.6104, 0.7952], ["Zr", 0.2098, 0.7734, 0.7477], ["O", 0.641, 0.8247, 0.6152], ["O", 0.5099, 0.9976, 0.9612], ["Si", 0.4983, 0.762, 0.636], ["O", 0.5018, 0.483, 0.9675], ["O", 0.1601, 0.3964, 0.756], ["O", 0.41, 0.087, 0.6591], ["Zr", 0.8198, 0.5138, 0.9402], ["O", 0.7681, 0.0, 0.8688], ["O", 0.2478, 0.3773, 0.864], ["Si", 0.8355, 0.2826, 0.6742], ["O", 0.5937, 0.9164, 0.9123], ["O", 0.4021, 0.5049, 0.7242], ["O", 0.5079, 0.891, 0.6567], ["O", 0.0984, 0.2822, 0.9116], ["O", 0.7737, 0.372, 0.8333], ["O", 0.5879, 0.4997, 0.7609], ["Zr", 0.4405, 0.421, 0.7902], ["Si", 0.0008, 0.5101, 0.7146], ["Si", 0.1389, 0.8957, 0.8512], ["O", 0.6826, 0.1766, 0.661], ["O", 0.8542, 0.6878, 0.6127], ["Si", 0.405, 0.1385, 0.8855], ["O", 0.9345, 0.4235, 0.7438], ["O", 0.9091, 0.1603, 0.7519], ["O", 0.4949, 0.4977, 0.6126], ["O", 0.1678, 0.3596, 0.9654], ["O", 0.1399, 0.8348, 0.6148], ["O", 0.1449, 0.5488, 0.929], ["Si", 0.5125, 0.7784, 0.8038], ["O", 0.2579, 0.9589, 0.7628], ["Si", 0.9985, 0.3316, 0.6234], ["O", 0.3337, 0.6742, 0.9667], ["Si", 0.5576, 0.8546, 0.744], ["Si", 0.9922, 0.8296, 0.6266], ["O", 0.9777, 0.8241, 0.8653], ["Zr", 0.8322, 0.6281, 0.6812], ["O", 0.1561, 0.7815, 0.9639], ["O", 0.8553, 0.2259, 0.7039], ["O", 0.8415, 0.1434, 0.9658], ["O", 0.1462, 0.3355, 0.6136], ["O", 0.6534, 0.3415, 0.9686], ["O", 0.1586, 0.5238, 0.7098], ["Si", 0.6452, 0.3953, 0.8465], ["Si", 0.8473, 0.0014, 0.9539], ["O", 0.7009, 0.8584, 0.9662], ["Si", 0.4842, 0.9622, 0.927], ["Si", 0.9849, 0.3272, 0.7624], ["Si", 0.2195, 0.6912, 0.8174], ["O", 0.9747, 0.2993, 0.8465], ["O", 0.3258, 0.8223, 0.922], ["Si", 0.832, 0.6945, 0.881], ["O", 0.8232, 0.655, 0.9662], ["O", 0.6944, 0.5999, 0.7111], ["Si", 0.5175, 0.5017, 0.6458], ["O", 0.9804, 0.3222, 0.6573], ["O", 0.1585, 0.0197, 0.8285], ["O", 0.164, 0.2861, 0.7049], ["O", 0.4101, 0.3447, 0.6597], ["O", 0.3928, 0.7979, 0.7336], ["O", 0.4925, 0.6347, 0.6565], ["O", 0.6716, 0.9859, 0.7245], ["Si", 0.1843, 0.42, 0.9337], ["O", 0.6155, 0.7429, 0.7422], ["O", 0.5134, 0.022, 0.6133], ["Si", 0.8493, 0.2813, 0.8241], ["Si", 0.1131, 0.1183, 0.6987], ["O", 0.5372, 0.2549, 0.8658], ["Si", 0.5744, 0.5821, 0.7337], ["Si", 0.2317, 0.7049, 0.9455], ["O", 0.655, 0.3287, 0.6154], ["Si", 0.2147, 0.0831, 0.7577], ["O", 0.8808, 0.4525, 0.6874], ["O", 0.3377, 0.2403, 0.7671], ["O", 0.9924, 0.9735, 0.6144], ["O", 0.6798, 0.543, 0.6555], ["O", 0.6502, 0.8301, 0.8246], ["O", 0.7293, 0.1112, 0.823], ["Si", 0.7311, 0.9119, 0.898], ["O", 0.1741, 0.0626, 0.7243], ["O", 0.2813, 0.9864, 0.8712], ["O", 0.6048, 0.408, 0.9239], ["O", 0.8924, 0.6386, 0.9067], ["Si", 0.5151, 0.3518, 0.9527], ["O", 0.9707, 0.8042, 0.6605], ["O", 0.3705, 0.2026, 0.9636], ["O", 0.482, 0.0959, 0.9108], ["Si", 0.5302, 0.0498, 0.6467], ["O", 0.9899, 0.0032, 0.9666], ["O", 0.142, 0.7599, 0.8362], ["O", 0.8566, 0.1853, 0.6122]]}, "definitions": "The barrier for holes is the channel's valence edge less the insulator's, and that for electrons is the insulator's conduction edge less the channel's. By our own rule, the glass's valence edge passes over one filled level for every 20 anions, which in oxides usually puts it 0.2 to 0.7 eV under the highest, and with nitrogen can put it further. Its conduction edge passes over up to as many empty levels that are spread over fewer than ten atoms.", "run_times": ["r²SCAN and HSE06 on the channel's crystal (8 atoms): 8 s on 16 vCPUs (Intel Xeon).", "melt, quench and vibrations of the glass with PET-MAD, 6 runs (114 atoms): 2,374 to 2,482 s each on 4 vCPUs (AMD EPYC).", "r²SCAN relaxation of the glass in the DFT code, 6 runs (114 atoms): 124 to 277 s each on 16 vCPUs (AMD EPYC, Intel Xeon).", "levels of the glass in the DFT code, once with HSE06 and twice with dielectric-dependent PBE0, 6 runs (114 atoms): 188 to 464 s each on 16 vCPUs (AMD EPYC, Intel Xeon).", "melt and quench of the insulator on the channel with PET-MAD, 10 runs (288 atoms): 868 to 1,802 s each on 16 vCPUs (AMD EPYC, Intel Xeon).", "r²SCAN relaxation of the stack in the DFT code, 10 runs (384 atoms): 182 to 245 s each on 16 vCPUs (AMD EPYC)."]}